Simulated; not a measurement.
{"material": "amorphous Sb₃₃As₂₉S₃₈", "nominal_atomic_percent": {"As": 29.0, "S": 38.0, "Sb": 33.0}, "how_its_cells_were_made": "A learned potential (a NEP) cooled 6 melts of about 100 atoms (starting temperature 1200 K) at 0.7 K/ps, under 0.3 GPa, and another, PET-MAD, annealed them. VASP, in r²SCAN+rVV10 without spin, then relaxed each glass's atoms and volume at 0 K. The melts were cooled under a load, which was chosen to bring six trial glasses near their measured densities. So fast a quench leaves more disorder than a real glass has, and the composition may really crystallise or unmix.", "cell": "Number 6 of 6. One cell's values scatter about the glass's.", "atoms_in_the_cell": {"As": 29, "S": 38, "Sb": 33}, "structure": {"method": "A learned potential's quench, last relaxed in r²SCAN+rVV10 by our DFT code.", "cubic_cell_side_angstrom": 14.066, "positions_angstrom": {"As": [[7.46, 5.9, 12.17], [13.67, 13.75, 9.37], [0.98, 11.82, 3.46], [13.35, 4.16, 0.44], [2.92, 6.49, 6.5], [3.72, 12.0, 6.27], [4.83, 11.22, 9.51], [11.07, 5.38, 11.84], [5.8, 6.27, 9.16], [5.74, 4.53, 10.93], [0.29, 4.84, 12.01], [5.06, 3.22, 6.51], [12.36, 3.33, 11.43], [4.07, 9.92, 7.5], [7.1, 12.7, 7.51], [11.7, 1.71, 5.56], [6.02, 7.17, 1.09], [3.69, 5.4, 12.02], [6.53, 5.15, 7.07], [2.22, 3.34, 12.12], [9.05, 4.02, 12.14], [1.38, 12.01, 9.08], [3.49, 13.29, 9.19], [12.14, 2.19, 13.62], [13.43, 13.23, 11.87], [3.04, 5.42, 8.74], [1.28, 11.92, 6.58], [5.27, 6.8, 5.8], [3.76, 3.1, 8.54]], "S": [[6.72, 0.69, 3.9], [12.68, 10.48, 9.49], [8.3, 0.26, 10.59], [12.34, 10.25, 5.87], [2.3, 3.08, 0.33], [8.09, 10.61, 1.31], [8.84, 3.81, 9.87], [13.72, 1.11, 2.49], [8.65, 2.01, 7.3], [3.4, 8.83, 3.82], [1.06, 7.71, 10.08], [10.02, 3.87, 4.36], [13.39, 0.32, 6.13], [12.06, 3.66, 7.86], [11.63, 5.58, 0.0], [4.92, 13.29, 1.13], [6.85, 4.33, 3.28], [11.24, 13.65, 11.64], [9.48, 7.94, 5.85], [12.03, 12.05, 0.89], [7.43, 1.59, 0.25], [0.85, 1.57, 9.43], [9.43, 6.88, 2.34], [0.04, 9.64, 12.88], [10.7, 13.06, 7.79], [3.07, 0.43, 3.71], [0.47, 10.0, 2.22], [4.64, 8.53, 12.25], [1.1, 3.4, 5.93], [6.58, 10.0, 4.44], [14.04, 1.06, 13.03], [7.56, 9.26, 10.14], [12.01, 7.38, 8.28], [4.97, 1.2, 12.03], [10.46, 10.09, 12.53], [12.62, 5.91, 5.35], [2.45, 6.64, 1.0], [3.48, 11.83, 12.84]], "Sb": [[8.96, 3.8, 2.17], [6.51, 9.06, 6.75], [12.49, 3.83, 4.0], [4.94, 1.36, 2.31], [6.61, 10.01, 12.25], [8.14, 8.36, 14.06], [8.82, 10.79, 3.6], [10.7, 2.25, 9.27], [3.66, 11.38, 3.66], [2.97, 10.11, 11.14], [3.82, 8.66, 1.08], [8.99, 12.24, 9.38], [1.59, 13.85, 1.76], [0.47, 9.34, 6.59], [7.18, 6.82, 3.47], [2.02, 1.5, 7.23], [0.97, 8.24, 3.91], [8.36, 6.92, 9.88], [10.67, 8.47, 3.81], [12.97, 8.49, 10.96], [10.11, 12.35, 13.45], [6.37, 13.68, 13.26], [3.13, 4.37, 4.94], [4.13, 4.81, 0.56], [9.12, 13.93, 6.11], [10.71, 5.71, 6.9], [2.9, 13.96, 11.7], [6.83, 1.02, 8.77], [0.4, 5.46, 9.25], [12.43, 13.72, 3.97], [12.16, 9.63, 0.3], [8.6, 0.87, 2.31], [10.97, 9.56, 7.84]]}}, "density": {"method": "The volume that VASP's r²SCAN+rVV10 gave after the learned potential's quench.", "known_error": "It was about 4% under the measured density in 32 chalcogenide glasses and films.", "g_per_cm3": 4.42}, "thermal_conductivity": {"method": "Calculated by the harmonic theory of Allen and Feldman, in r²SCAN+rVV10 without spin, by our plane-wave PAW DFT code. That relaxed the cell's atoms again at its volume, to 0.003 eV/Å, and found its force constants by perturbation theory, at 300 eV and Γ. They were interpolated to 4×4×4 wavevectors, with the long-ranged forces of the Born charges. A mode's diffusivity sums its couplings to the others by the heat flux, and we gave that sum's delta function a Gaussian's standard deviation of 0.46 meV, which is four spacings of the lower half of the modes. The modes have Bose–Einstein statistics, and the structure is frozen at every temperature. Anharmonicity, the long free paths of sound waves, any electrons' heat and a film's interfaces are left out.", "known_error": "It usually reads low, and it failed its check on changes. For about 35 chalcogenide glasses and films at room temperature, it gave a median of about 0.75 of the measured value, and 0.6 to 1.15 for eight in ten. Most bulk selenides read about 0.7, as did Ge₂Sb₂Te₅, the best-measured film, while one laboratory's films and two Te-rich glasses mostly read high. It followed the changes among bulk Ge–Ga–Se glasses, but among like tellurides it did worse than assuming none. Other temperatures are unchecked, and many such glasses soften or crystallise below 600 K.", "at_300_k_w_per_m_k": 0.156, "along_x_y_and_z_at_300_k_w_per_m_k": [0.157, 0.149, 0.161], "by_temperature_w_per_m_k": {"100 K": 0.135, "150 K": 0.146, "200 K": 0.151, "250 K": 0.154, "300 K": 0.156, "400 K": 0.158, "500 K": 0.158, "600 K": 0.159}}, "dielectric_response": {"method": "Perturbation theory in r²SCAN+rVV10 by our DFT code, on one shifted k-point, with the ions' part from the harmonic modes at Γ. One soft mode can dominate that part in a cell.", "known_error": "These weren't checked against measurements, and defect levels in a quenched cell's gap can inflate them. In 99 chalcogenide cells the electronic constant was a median 6% above that of a method in VASP, and the static one 9%. In this cell, the program warned that the k-points may be too few for this response.", "electronic_dielectric_constant": 11.5, "static_dielectric_constant": 23.7, "mean_born_charges_e": {"As": -0.01, "S": -2.07, "Sb": 2.39}}, "run_times": ["r²SCAN+rVV10 relaxation, perturbation theory with a field and Allen–Feldman sums in our DFT code (100 atoms): 741 s on 16 vCPUs (AMD EPYC)."]}